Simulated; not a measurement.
{"formula": "Ag2Sn2Bi", "space_group": "P4/mbm", "property": "relaxed structure and formation energy", "method": {"name": "r²SCAN", "program": "dft", "known_error": "On compounds other than oxides and halides in our tests, it missed measured formation enthalpies by 0.06 eV per atom and volumes by 1.6% on average. Its competing phases and elements may have used any of our builds. Put on one zero, their energies agreed within 0.13 meV per atom in nine of ten, but about one magnetic run in fifty ended in another state."}, "notes": ["A learned potential took the relaxation's first steps, and DFT finished it. No distortion of lower symmetry was looked for, except any that an order of spins or orbitals brings, so the crystal may be unstable against one.", "The hull is built from a list of measured and predicted phases of these elements, in the same method. Most of those were relaxed by a learned potential and then loosely by DFT, which in a few left the potential's cell as it was.", "In our tests the cohesive energies of 22 transition metals missed by 0.4 eV per atom on average, and a compound carries its elements' errors in proportion.", "Without spin–orbit coupling, which lowers free atoms of Tl, Pb, Bi and Po, the cohesive energy is too high.", "The states at the Fermi level are averaged over about 0.1 eV.", "The formation energy is relative to fcc Ag, grey Sn and rhombohedral Bi.", "Our list of phases has no other structure of this formula, so none was compared.", "r²SCAN puts grey tin, the reference for Sn, about 0.1 eV per atom too far below white tin, the metal (against the real difference in Mehl et al., arXiv:2010.07168). So a metal's formation energy can be about 0.1 eV too high for each Sn atom, as our fit to measured intermetallics also finds, with a wide scatter. That changes its energy above the hull only where elemental Sn is a competing phase."], "values": {"formation_energy_eV_per_atom": 0.199, "energy_above_hull_meV_per_atom": 199, "cohesive_energy_eV_per_atom": 2.71, "band_gap_eV": 0.0, "states_at_fermi_level_per_eV_per_atom": 0.47, "unenhanced_sommerfeld_coefficient_mJ_per_K2_per_mol_of_atoms": 1.1, "density_g_per_cm3": 9.16, "volume_Å3_per_atom": 24.01, "magnetic_order": "none", "formation_energy_with_spin_orbit_eV_per_atom": 0.206, "band_gap_with_spin_orbit_eV": 0.0, "states_at_fermi_level_with_spin_orbit_per_eV_per_atom": 0.42, "dimensions_of_bonding": 3, "is_polar": false, "nearest_neighbours_Å": {"Ag–Ag": 2.93, "Ag–Sn": 2.99, "Ag–Bi": 3.27}, "neighbours": {"Ag": "3 Ag (1 at 2.93 and 2 at 3.50 Å), 6 Sn (2 at 2.99 and 4 at 3.01 Å) and 2 Bi at 3.27 Å", "Sn": "6 Ag (2 at 2.99 and 4 at 3.01 Å), 2 Sn at 3.50 Å and 4 Bi at 3.54 Å", "Bi": "4 Ag at 3.27 Å, 2 Bi at 3.50 Å and 8 Sn at 3.54 Å"}, "lowest_mixture_of_other_formulas": [{"formula": "Ag", "share_of_atoms": 0.4}, {"formula": "Sn", "share_of_atoms": 0.4}, {"formula": "Bi", "share_of_atoms": 0.2}], "energy_above_that_mixture_meV_per_atom": 199}, "structure": {"cell": {"a": 8.278, "c": 3.503}, "sites": [["Ag", "4g", 0.1253, 0.6253, 0], ["Sn", "4h", 0.332, 0.832, 0.5], ["Bi", "2a", 0, 0, 0]], "relaxed_in": "r²SCAN", "before_relaxation": {"source": "a calculated one from the Alexandria database", "space_group": "P4/mbm", "cell": {"a": 8.321, "c": 3.547}, "sites": [["Ag", "4g", 0.1288, 0.6288, 0], ["Sn", "4h", 0.3349, 0.8349, 0.5], ["Bi", "2a", 0, 0, 0]]}}, "notes_on_the_results": {"notes": ["The values with spin–orbit coupling rest on a further run, with no atom moved. All the others leave it out. The coupling's change in the states at the Fermi level is only rough, above all near a band's edge, since its tetrahedra aren't corrected for the bands' curvature.", "No lower state came from starting with parallel or opposed spins."]}, "run_times": {"relaxation_and_ground_state": ["The learned potential PET-MAD, first guess at the structure, which DFT may not use (10 atoms): 12 s on 4 vCPUs (AMD EPYC).", "r²SCAN single point, 9 runs (10 atoms): from 14 s (126 k-points, light settings) to 38 s (350 k-points) on 4 vCPUs (Intel Xeon), summing to 3.3 min.", "r²SCAN single point, 3 runs (20 atoms, spin-polarised, light settings): from 19 s (72 k-points) to 36 s (80 k-points) on 16 vCPUs (Intel Xeon), summing to 83 s.", "r²SCAN relaxation (10 atoms, 192 k-points, 6 steps): 19 s on 16 vCPUs (Intel Xeon).", "r²SCAN single point with band energies (10 atoms, 192 k-points, bands at 118 k-points): 14 s on 16 vCPUs (Intel Xeon).", "r²SCAN single point with density of states (10 atoms, 108 k-points, 864-point k-mesh for the density of states): 42 s on 4 vCPUs (Intel Xeon).", "r²SCAN+SOC single point with density of states (10 atoms, 108 k-points, 864-point k-mesh for the density of states): 34 s on 16 vCPUs (Intel Xeon).", "Together these used 57 vCPU-minutes."]}}